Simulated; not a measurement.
{"formula": "RbSrNbO4", "space_group": "P2_1/m", "property": "electric field gradients and quadrupole couplings", "method": {"name": "r²SCAN", "program": "dft", "known_error": "In our tests on 74 crystals, 83 quadrupole couplings of various elements lay typically 10% from the measured ones, and within 25% four times in five, though small ones can be far off."}, "notes": ["The gradients are for atoms at rest. Vzz is the tensor's principal value of largest size. A coupling is the size of eQVzz/h, for the isotope's tabulated quadrupole moment Q (Stone, IAEA, INDC(NDS)-0833, 2021). A site's number counts its element's sites in the structure's order.", "The remaining notes are on the crystal's structure and ground state.", "In a wide-gap oxide of Ti, V, Nb, Ta, Mo or W, the gap in r²SCAN is typically 0 to 15% below the measured edge of absorption, by our tests."], "caution": "Some of these results are doubtful; see the notes after them.", "values": {"sites": {"Rb": {"Vzz_1e21_V_per_m2": -4.97, "asymmetry": 0.23, "isotope": "87Rb", "quadrupole_coupling_size_MHz": 16.0, "highest_NQR_line_MHz": 8.09}, "Sr": {"Vzz_1e21_V_per_m2": 2.75, "asymmetry": 0.8, "isotope": "87Sr", "quadrupole_coupling_size_MHz": 20.2, "highest_NQR_line_MHz": 3.19}, "Nb": {"Vzz_1e21_V_per_m2": -10.6, "asymmetry": 0.07, "Vzz_axis": "at 73° to its shortest bond (to O)", "isotope": "93Nb", "quadrupole_coupling_size_MHz": 81.8, "highest_NQR_line_MHz": 13.6}, "O1": {"Vzz_1e21_V_per_m2": -1.25, "asymmetry": 0.74, "isotope": "17O", "quadrupole_coupling_size_MHz": 0.773, "highest_NQR_line_MHz": 0.213}, "O2": {"Vzz_1e21_V_per_m2": -1.26, "asymmetry": 0.08, "isotope": "17O", "quadrupole_coupling_size_MHz": 0.782, "highest_NQR_line_MHz": 0.234}, "O3": {"Vzz_1e21_V_per_m2": -1.11, "asymmetry": 0.17, "isotope": "17O", "quadrupole_coupling_size_MHz": 0.685, "highest_NQR_line_MHz": 0.204}}}, "structure": {"cell": {"a": 6.396, "b": 6.307, "c": 7.616, "beta": 105.61}, "sites": [["Rb", "2e", 0.2042, 0.25, 0.4265], ["Sr", "2e", 0.3038, 0.25, 0.9465], ["Nb", "2e", 0.7713, 0.25, 0.8371], ["O", "2e", 0.9622, 0.25, 0.064], ["O", "2e", 0.9514, 0.25, 0.6834], ["O", "4f", 0.4206, 0.5229, 0.1837]], "relaxed_in": "r²SCAN", "starting_structure": "a calculated one from the Alexandria database"}, "ground_state": {"method": "r²SCAN", "program": "dft", "energy_above_hull_meV_per_atom": 88, "magnetic_order": "none"}, "notes_on_the_results": {"notes": ["By Löwdin's projections, Nb's d orbitals hold 3.27 electrons, and dxy + dx²−y² − (dxz + dyz)/2 − dz² is −0.07, with z along the axis of Vzz. These counts move charge from anions to cations, so they compare only between sites with like neighbours, and to about 0.03 electron. A positive imbalance makes Vzz more positive, but uneven p orbitals, which aren't counted, often outweigh it.", "Where the asymmetry is near 1, Vzz's sign and axis say little."]}, "run_times": {"this_property": ["r²SCAN single point with electric field gradients (14 atoms, 126 k-points): 33 s on 4 vCPUs (Intel Xeon).", "r²SCAN single point (14 atoms, 126 k-points): 52 s on 4 vCPUs (Intel Xeon).", "Together these used 5.7 vCPU-minutes."]}}